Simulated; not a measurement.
{"formula": "La3Ni2Sn4", "space_group": "C2/m", "property": "plasma frequency and Fermi velocity", "method": {"name": "r²SCAN", "program": "The DFT code and BoltzTraP2 26.3.1", "known_error": "In our tests on 28 metals, its plasma frequencies missed the measured ones by 13% in the median and were mostly too high, most of all in the magnets Fe and FeSn, at 1.7 and 2.6 times the measured."}, "notes": ["BoltzTraP2 interpolated the bands from 1990 irreducible k-points. The sums over the Fermi surface are at 300 K, without spin–orbit coupling. The plasma frequency is Drude's, unscreened. All electrons are taken to have one mean free path λ, which isn't calculated. Correlations that make electrons heavier are left out."], "structure": {"cell": {"a": 11.848, "b": 4.575, "c": 8.898, "beta": 100.49}, "sites": [["La", "2a", 0, 0, 0], ["La", "4i", 0.3478, 0, 0.342], ["Ni", "4i", 0.4056, 0, 0.7215], ["Sn", "4i", 0.0688, 0, 0.3789], ["Sn", "4i", 0.2789, 0, 0.9151]], "relaxed_in": "r²SCAN", "starting_structure": "a calculated one from the Alexandria database"}, "values": {"plasma_frequency_eV": 2.25, "rms_fermi_velocity_1e5_m_per_s": 3.02, "resistivity_times_mean_free_path_1e-16_ohm_m2": 31.1, "lowest_plasma_frequency_eV": 1.59, "highest_plasma_frequency_eV": 2.85, "resistivity_times_mean_free_path_along_best_axis_1e-16_ohm_m2": 19.6, "resistivity_times_mean_free_path_along_worst_axis_1e-16_ohm_m2": 56.1}, "ground_state": {"method": "r²SCAN", "program": "dft", "energy_above_hull_meV_per_atom": 32, "magnetic_order": "none"}, "notes_on_the_results": {"notes": ["The plasma frequency is 2.85 eV at 15° from a, 2.11 along b and 1.59 at 15° from the normal to the ab plane, with a root mean square of 2.25. On their own k-mesh, these sums have 0.56 states per eV and atom at the Fermi level.", "The resistivity times λ is 19.6 × 10⁻¹⁶ Ω m² at 14° from a, 36.2 along b and 56.1 at 14° from the normal to the ab plane, with a harmonic mean of 31.1."]}, "run_times": {"this_property": ["r²SCAN single point with band energies, 8 runs (9 atoms, 200 k-points): from 8 s (bands at 88 k-points) to 42 s (bands at 995 k-points) on 16 vCPUs, summing to 3.5 min.", "BoltzTraP2, band interpolation and Boltzmann transport, 4 runs (9 atoms): from 3 s (6 bands, 88 irreducible k-points) to 24 s (7 bands, 1,990 irreducible k-points) on 4 vCPUs (AMD EPYC), summing to 35 s.", "Together these used 58 vCPU-minutes."]}}